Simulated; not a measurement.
{"fragment": "SiH3OCH(CH2N(CH3)2)(CH3)", "formula": "SiC5H15NO", "face": "Ni(111)", "about": "Part of a network of reactions for the thermal atomic layer deposition of Ni on itself. The slab was cut from the crystal at rev-vdW-DF2's lattice (a = 3.497 Å), and is 6.1 Å thick, with its lowest 50% of atoms held. It's a magnet in rev-vdW-DF2, with up to 0.7 μB on an atom, and the learned potentials that proposed its structures take no spin. In rev-vdW-DF2's tests of this slab with Cl, CO and an adatom, a finer k-mesh than the energies' moved an energy of adsorption by up to 0.01 eV (0.8%), a wider cell (where the site was the same) by 0.007 eV (0.4%), and more held layers by 0.01 eV (0.6%), where the percentages are of those energies' mean size. r²SCAN+rVV10 makes the clean slab a stronger magnet than rev-vdW-DF2 does (0.81 μB an atom against 0.65), and can stand apart on it: counted from CH₄ and H₂, it puts a C atom 0.48 eV higher, against at most 0.13 on the pure metals without spin.", "method": "Plane-wave PAW DFT. rev-vdW-DF2 made the structures and vibrations, from starts that learned potentials proposed, and r²SCAN+rVV10, optB88-vdW and RPBE are single points on those structures. optB88-vdW is close kin to rev-vdW-DF2, so their agreement shows little, and RPBE has no dispersion, so it binds large fragments too weakly. A star marks what is adsorbed. Each fragment is alone in its cell on a clean face, where a film that grows is crowded and rough. Energies are electronic, with no zero-point energy unless they say so. The slab is Ni64, with its lowest 32 atoms held, in a cell of 0.85 nm² by 27.5 Å, with a dipole correction. Its k-mesh is 2×2 shifted for structures and 3×3 shifted for energies, which are extrapolated from a Gaussian smearing of 0.2 eV. Each energy had a search for lower electronic states. rev-vdW-DF2's also tested for a magnet, and the other methods have spin only where it found one. Free molecules and solids were relaxed in rev-vdW-DF2 too, in cells and meshes of their own, and each method has one cutoff for them and the slab. Atoms count as bonded within 1.22 times the sum of their covalent radii plus 0.1 Å, and hollows of different stacking aren't told apart. Wavenumbers are with the slab held still, so by the reduced mass the stretch of a bond to one of its atoms is too low, by up to about half where that atom is much the lighter.", "search": "The learned potential PET-MAD relaxed 112 starts, which were made by bringing the free molecule down onto the face, so a form that lies behind a barrier isn't among them. It then tried 96 changes to the lowest. Another learned potential relaxed 144 more starts. DFT relaxed 5 of the proposed structures.", "known_errors": ["Against 9 binding energies of H, O and small molecules on Ru, Rh and Ir, derived from measurements, the mean absolute error was 0.33 eV (29% of the mean size) in rev-vdW-DF2, 0.49 (43%) in r²SCAN+rVV10, 0.33 (29%) in optB88-vdW and 0.29 (25%) in RPBE. In rev-vdW-DF2, all of them were too strong. RPBE's error is mostly that of NH₃ and two alkanes, which it binds too weakly or not at all. In rev-vdW-DF2, 7 differences between them of over 0.2 eV (0.61 on average) were 25% off, and 100% had the right sign. So rev-vdW-DF2 missed our pass mark (0.2 eV and 25%, with differences under 50% off and 85% right in sign). Trends between faces are barely tested. No measured case had a halogen, a precursor or a large ligand, or was on Mo or a compound.", "A random 75 early fragments were searched again, about three times as hard and from another seed. In rev-vdW-DF2 that found a state over 0.1 eV lower (3% of a mean formation energy) in 6 of them, by at most 0.8 eV. The larger ones among them had had about 50 to 65 starts on PET-MAD, where later ones have 112."], "first_starts_that_became_something_else_on_PET-MAD": {"cyclo[CH(CH3)CH2N(CH3)2SiHO]* + 2 H*": 46, "cyclo[CH(CH3)CH2N(CH3)2SiO]* + 3 H*": 17, "SiOCH(CH2N(CH3)2)(CH3)* + 3 H*": 4}, "adsorption_energy_eV": {"reaction": "SiH3OCH(CH2N(CH3)2)(CH3)(g) → SiH3OCH(CH2N(CH3)2)(CH3)*", "rev-vdW-DF2": -0.79, "r²SCAN+rVV10": -0.89, "optB88-vdW": -0.93, "RPBE": 0.28, "range": "1.21 eV, 167% of their mean size (0.14 eV without RPBE)", "signs": "differ, but only by RPBE's"}, "formation_energy_eV": {"reaction": "5 CH4(g) + NH3(g) + H2O(g) + SiH4(g) → SiH3OCH(CH2N(CH3)2)(CH3)* + 7 H2(g)", "rev-vdW-DF2": 3.04, "r²SCAN+rVV10": 3.48, "optB88-vdW": 2.8, "RPBE": 5.54, "range": "2.74 eV, 74% of their mean size (0.68 eV without RPBE)", "signs": "agree"}, "desorption": {"about": "Whole, by detailed balance with an ideal gas, assuming that every collision sticks with no barrier, on 15 sites a nm². It may react sooner. The adsorbate's atoms vibrate harmonically on a rigid slab, with imaginary modes and those under 50 cm⁻¹ raised to that, which understates the entropy of what is loosely bound.", "°C": [200, 300, 400], "rev-vdW-DF2_zero_point_change_on_adsorbing_eV": -0.08, "free_energy_of_adsorption_at_10_Pa_eV": {"rev-vdW-DF2": [0.42, 0.68, 0.93], "r²SCAN+rVV10": [0.32, 0.58, 0.83], "optB88-vdW": [0.28, 0.54, 0.79]}, "log10_rate_constant_per_s": {"rev-vdW-DF2": [8.3, 9.8, 10.7], "r²SCAN+rVV10": [7.3, 8.9, 10.0], "optB88-vdW": [6.8, 8.5, 9.7], "range": [1.5, 1.3, 1.0]}, "unbound_at_this_structure_or_too_weakly_bound_for_a_rate_in": ["RPBE"]}, "in_rev-vdW-DF2": {"bonded": "no bond to the slab", "bonds_to_the_slab_Å": "none, and the nearest contact is 2.04 Å", "own_bonds_Å": {"C1–C5": 1.52, "C5–C7": 1.53, "C7–N10": 1.45, "N10–C11": 1.44, "C11–H13": 1.14, "N10–C15": 1.44, "C5–O19": 1.43, "O19–Si20": 1.66, "Si20–H21": 1.49, "Si20–H22": 1.5, "Si20–H23": 1.49}, "bader_charge_e": 0.13, "bader_charges_e": {"C1": 0.02, "C5": 0.52, "C7": 0.33, "N10": -0.99, "C11": 0.34, "C15": 0.34, "O19": -1.35, "Si20": 2.81}, "work_function_eV": {"clean": 5.33, "with_it": 4.86}, "moment_of_the_cell_μB": {"clean": 41.45, "with_it": 41.19}, "largest_move_of_a_slab_atom_Å": 0.03, "wavenumbers_cm-1": "30 35 48 58 60 63 79 118 133 174 213 234 245 257 264 297 362 408 417 478 515 680 685 728 837 882 903 921 940 962 979 1016 1026 1043 1068 1087 1099 1119 1184 1225 1256 1300 1312 1331 1339 1352 1354 1367 1391 1395 1413 1418 1436 1440 2142 2146 2172 2441 2475 2531 2883 2903 2974 2977 2984 2985 3022 3036 3049", "structure_Å": "C1 0.00 0.00 3.58; H2 0.15 1.09 3.57; H3 -0.85 -0.23 4.24; H4 -0.26 -0.33 2.55; C5 1.25 -0.71 4.06; H6 1.09 -1.80 4.01; C7 2.47 -0.34 3.22; H8 2.23 -0.52 2.12; H9 2.65 0.74 3.33; N10 3.67 -1.06 3.59; C11 3.68 -2.44 3.19; H12 4.56 -2.96 3.61; H13 3.76 -2.53 2.06; H14 2.77 -2.97 3.49; C15 4.89 -0.37 3.28; H16 5.04 -0.28 2.16; H17 5.76 -0.92 3.67; H18 4.88 0.65 3.69; O19 1.47 -0.33 5.42; Si20 2.68 -0.88 6.43; H21 3.95 -0.11 6.30; H22 2.94 -2.34 6.22; H23 2.13 -0.66 7.80"}, "run_times": ["a search for a fragment's poses with the learned potential PET-MAD (87 atoms): 979 s on 16 vCPUs (AMD EPYC).", "relaxations with a learned potential, and not DFT (87 atoms): 13 s on one shared H100.", "rev-vdW-DF2 relaxation of a slab, 6 runs (64 to 87 atoms): 78 to 1,372 s each on 16 vCPUs (AMD EPYC, Intel Xeon).", "rev-vdW-DF2 single point on a slab, with a search for lower electronic states, 3 runs (64 to 87 atoms): 189 to 412 s each on 16 vCPUs (AMD EPYC, Intel Xeon).", "r²SCAN+rVV10 single point on a slab, with a search for lower electronic states, 2 runs (64 to 87 atoms): 608 to 792 s each on 16 vCPUs (AMD EPYC, Intel Xeon).", "optB88-vdW single point on a slab, with a search for lower electronic states, 2 runs (64 to 87 atoms): 243 to 432 s each on 16 vCPUs (AMD EPYC, Intel Xeon).", "RPBE single point on a slab, with a search for lower electronic states, 2 runs (64 to 87 atoms): 162 to 209 s each on 16 vCPUs (AMD EPYC).", "rev-vdW-DF2 force constants of an adsorbate by finite differences in the DFT code, 4 runs (87 atoms): 1,334 to 2,059 s each on 16 vCPUs (AMD EPYC, Intel Xeon)."]}